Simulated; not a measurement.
{"formula": "TmPO4", "space_group": "I4_1/amd", "property": "the electronic and static permittivities, Born charges and optical vibrations at Γ", "method": {"name": "the dielectric response, starting from the crystal as relaxed in RPBE", "program": "our DFT code", "run_in": "RPBE", "as_run": ["Our DFT code calculated the response to a field and the vibrations at Γ by perturbation theory in RPBE, for the relaxed crystal."], "by_quantity": ["birefringence: RPBE, of the electrons alone, at long wavelengths; in size", "refractive index: RPBE, of the electrons alone, at long wavelengths"], "in_general": "Perturbation theory gives the electronic permittivity and, except in most magnets, the Born charges. Where it can't take the ground state's functional, another stands in. Harmonic vibrations give the ions' part. Against measurements, r²SCAN's electronic permittivity was typically 5% off (HSE06's 2%), at worst 31% high or 66% low, and the top frequency 3%. Across 120 crystals, r²SCAN's static permittivity was typically 4% off below 20, and 21% above. Our DFT code gives the electrons' response and force constants. A repeat uses VASP. Our own scripts take slopes where runs give only forces or Berry phases, impose symmetry and sum rules, find the modes, and apply Gonze and Lee's formulas.", "caveats": ["Our PAW files hold the 4f electrons of Tm in the core, as those of a trivalent ion, so its 4f moments and levels are left out unless a method treats that shell by name."]}, "notes": ["Our DFT code calculated the response to a field and the vibrations at Γ by perturbation theory in RPBE, for the relaxed crystal."], "values": {"electronic_permittivity": 3.22, "static_permittivity": 10.1, "refractive_index": 1.795, "birefringence": 0.117, "lowest_optical_vibration_at_Γ_in_cm⁻¹": 122, "highest_vibration_at_Γ_without_the_longitudinal_shift_in_cm⁻¹": 999, "highest_vibration_at_Γ_with_the_longitudinal_shift_in_cm⁻¹": 1124}, "structure": {"origin_choice": 2, "cell": {"a": 6.978, "c": 6.023}, "sites": [["Tm", "4a", 0, 0.75, 0.125], ["P", "4b", 0, 0.25, 0.375], ["O", "16h", 0, 0.0757, 0.2119]], "relaxed_in": "RPBE", "starting_structure": "a measured one from the Crystallography Open Database"}, "notes_on_the_results": {"notes": ["Electronic permittivity ε∞, with the ions held: 3.08 in the plane of a and b and 3.51 along c, with a mean of 3.22. Well below the gap and above the vibrations, the mean gives a refractive index of 1.795, and the birefringence is 0.117, with the higher index for a field along c.", "Born charges in e, as means over directions: Tm +3.94, P +3.63 (principal values +3.27, +3.27 and +4.36), O −1.89 (principal values −2.90, −1.78 and −1.00).", "Static permittivity, with the ions free and the cell held: 9.72 in the plane of a and b and 10.8 along c, with a mean of 10.1. Of the 6.86 that the ions add to the mean, 3.66 comes from the vibration at 170 cm⁻¹ (kinetic energy 46% O, 35% Tm and 18% P), 2.02 from that at 240 cm⁻¹ (55% O, 35% Tm and 10% P) and 0.55 from that at 927 cm⁻¹ (57% O and 43% P). The polar vibrations' mean frequency, weighted by what each adds and taken over inverse squares, is 204 cm⁻¹.", "Optical vibrations at Γ, without the longitudinal shift, run from 122 to 999 cm⁻¹, and number 33. The lowest one's kinetic energy is 91% Tm, and the highest one's 59% O and 40% P. With the field that a long polar wave brings, the highest frequency in any direction is 1124 cm⁻¹, and that vibration's kinetic energy is 52% O and 48% P."]}, "run_times": {"this_calculation": ["Our DFT code, RPBE DFPT Γ-point phonons, permittivity and Born charges with their ground state (12 atoms, 4×4×4 k-mesh): 65 s on 4 vCPUs (AMD EPYC)."]}}